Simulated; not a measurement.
{"formula": "MnSiB", "space_group": "P2_1/m", "property": "magnetic ground state among collinear orders", "method": {"name": "r²SCAN", "program": "dft", "known_error": "On metals of V to Ni other than oxides and halides in our tests, it told rightly whether a magnet has a net moment or is an antiferromagnet in 82 of 96, made strong magnets' net moments 14% too large on average, and gave moments to 13 of 22 that have no magnetic order. Its competing phases and elements may have used one too. Put on one zero, their energies agreed within 0.13 meV per atom in nine of ten, but about one magnetic run in fifty ended in another state."}, "notes": ["The moments are spins alone, and a site's is that within a sphere whose radius is about 0.4 of its atom's shortest bond."], "caution": "Some of these results are doubtful; see the notes after them.", "structure": {"cell": {"a": 4.028, "b": 2.861, "c": 5.205, "beta": 100.77}, "sites": [["Mn", "2e", 0.1711, 0.25, 0.1847], ["Si", "2e", 0.7382, 0.25, 0.4508], ["B", "2e", 0.6345, 0.25, 0.0437]], "relaxed_in": "r²SCAN", "starting_structure": "a calculated one from the Alexandria database"}, "values": {"magnetic_order": "antiferromagnetic", "kind_of_order_is_decided_in_this_method": false, "net_moment_μB_per_formula_unit": 0.0, "site_moments_μB": {"Mn": [0.58, -0.58]}, "list_of_orders": [{"order": "the ground state's order (spins opposed in all of the Mn–Mn pairs at 2.56 Å, none at 4.02 Å and all at 4.05 Å)", "energy_meV_per_magnetic_atom": -1.7}, {"order": "no moments", "energy_meV_per_magnetic_atom": 0}]}, "ground_state": {"method": "r²SCAN", "program": "dft", "energy_above_hull_meV_per_atom": 93}, "notes_on_the_results": {"notes": ["By their coarse meshes of k-points, the list's energies can be several meV off.", "The magnetic order is undecided, since the lowest states are too close to rank with confidence. The values are for one of them. Spins are opposed in all of the Mn–Mn pairs at 2.58 Å and in none at 2.86 Å. The spins form alternating (001) layers, 1.9 to 3.2 Å apart. DFT often gives a metal weak moments that the real one lacks, so this one's may not be real.", "This is the lowest state found from 19 collinear starts. The list's distances and energies, per Mn, are from rougher runs with fewer k-points, on the structure relaxed from parallel spins. With the two compared states relaxed and with the full k-points, this state lies 3.5 meV per Mn below the state without moments."]}}